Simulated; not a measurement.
{"formula": "Ba7AgGa5Se15", "space_group": "P31c", "property": "band gap under pressure", "method": {"name": "r²SCAN+rVV10, from cells of slightly less and more volume with the shape and atoms relaxed, at 0 K", "program": "dft", "known_error": "In our tests of r²SCAN on nine mostly stiff crystals without moments, the gap's dE/d ln V was on average 1.0 eV from the measured one and its dE/dP 7 meV per GPa, though a soft crystal's error per GPa can be many times that."}, "notes": ["The remaining notes are on the crystal's structure and ground state.", "r²SCAN+rVV10 puts Cu's and Ag's filled d levels too high, so such a compound's gap is typically 0.6 to 1.1 eV too narrow, and can close."], "structure": {"cell": {"a": 10.023, "c": 18.683}, "sites": [["Ag", "2b", "1/3", "2/3", -0.0012], ["Ba", "2a", 0, 0, 0.0348], ["Ba", "6c", 0.0263, 0.4244, 0.6487], ["Ba", "6c", 0.08, 0.7269, 0.84], ["Ga", "2a", 0, 0, 0.227], ["Ga", "2b", "1/3", "2/3", 0.2785], ["Ga", "6c", 0.1094, 0.4637, 0.4501], ["Se", "2a", 0, 0, 0.3566], ["Se", "2b", "1/3", "2/3", 0.1541], ["Se", "2b", "1/3", "2/3", 0.7491], ["Se", "6c", 0.0159, 0.7875, 0.675], ["Se", "6c", 0.1049, 0.4388, 0.3211], ["Se", "6c", 0.1189, 0.6899, 0.4984], ["Se", "6c", 0.1209, 0.375, 0.9927]], "relaxed_in": "r²SCAN+rVV10", "starting_structure": "a calculated one from the Materials Project"}, "values": {"gap_slope_with_pressure_meV_per_GPa": 54.9, "gap_slope_with_log_volume_eV": -1.86, "least_direct_gap_slope_with_log_volume_eV": -1.86, "hydrostatic_bulk_modulus_GPa": 33.9}, "ground_state": {"method": "r²SCAN+rVV10", "program": "dft", "energy_above_hull_meV_per_atom": 0, "band_gap_eV": 2.56, "magnetic_order": "none"}, "notes_on_the_results": {"notes": ["With 2% less and more volume (steps of 0.02 in ln V), and the shape and atoms relaxed, the pressure changes by +0.73 and −0.62 GPa, which is a bulk modulus of 33.9 GPa. Each 1% of volume changes a by 0.37% and c by 0.27%.", "The r²SCAN+rVV10 gap changes by +40 meV when squeezed and by −35 meV when stretched, so dE/d ln V is −1.86 eV and dE/dP is 54.9 meV per GPa.", "The gap stays direct, so the least direct gap has nearly the same slope."]}, "run_times": {"this_property": ["r²SCAN+rVV10 relaxation in a fixed cell, 7 runs (56 atoms, 32 k-points): from 75 s (4 steps) to 5.0 min (7 steps) on 16 vCPUs, summing to 21 min.", "r²SCAN+rVV10 single point with band energies, 3 runs (56 atoms, 12 k-points, bands at 12 k-points): 29 to 45 s each on 16 vCPUs (AMD EPYC), summing to 1.9 min.", "Together these used 6.0 vCPU-hours."]}}